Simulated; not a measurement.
{"formula": "AmO2", "space_group": "Fm-3m", "property": "orbital make-up of the electronic states", "method": {"name": "r²SCAN, with Löwdin's projections of the states", "program": "our DFT code", "known_error": "In our tests on 61 crystals, our DFT code and VASP agreed within 0.05 eV on a centre and 1 point on a share nine times in ten, but another choice of orbitals often changes a share by 10 to 60% of itself, and typically moves a centre by 0.1 eV, or by 0.3 for an early metal's d and 0.7 for a metal's p."}, "notes": ["Our DFT code projects the states on free atoms' orbitals, made orthogonal by Löwdin's method, and our own script averages over energy, so counts and shares are approximate.", "A shell's centre is the mean energy of the middle 80% of its filled states, over all its element's atoms, and its marks are the means around their 10% and 90% points. Its count includes its share of the bonds, so a formally empty shell has one too.", "What a shell has below the lowest energy that is counted, as in the 2s bands of N, O and F, is left out, so its count can be short.", "Energies are from the Fermi level, and states are counted down to −12 eV. A shell may have gaps between its marks, so its centre is a mean and needn't be a level. Weight in a distant band can pull a mark far out, and the centre too.", "In reality the 5f states of Am are much changed by spin–orbit coupling and by correlation, which are left out, so their figures are only a rough guide.", "Densities of states are of both spins, and are converged to about 5%, except beside narrow peaks and in dips. Those at the Fermi level are averaged over about 0.1 eV, so beside a steep edge they take in its tail.", "The rest of the states lies in shells that aren't named, such as most elements' outer s, or in no orbital, as between the atoms. Most metals' empty p shells aren't projected on, so their neighbours' counts and shares take in part of that weight.", "The d shell of Am is wide enough to take in part of the neighbours' states, so its weight in the filled states and at the Fermi level can be too high.", "The remaining notes are on the crystal's structure and ground state.", "Nearly all the compounds of Am from which the hull is built are copies of like elements' compounds, so a missing competing phase is likelier than usual.", "A partly filled 5f shell has several states in r²SCAN, and a calculation can end in one that is up to 0.1 eV per atom above the lowest, with another gap and another ranking of the magnetic orders. In our tests against measurement, r²SCAN bound trivalent americium too weakly, by about 0.8 eV for each Am atom, and tetravalent by 0.4. So it can make americium divalent where it really isn't.", "r²SCAN can give a metal moments that are too large, or that the real one lacks, and can choose the wrong order."], "caution": "The crystal's structure or ground state is in some doubt; see the notes after the results.", "structure": {"cell": {"a": 5.382}, "sites": [["Am", "4a", 0, 0, 0], ["O", "8c", 0.25, 0.25, 0.25]], "relaxed_in": "r²SCAN", "starting_structure": "a measured one from the Crystallography Open Database"}, "values": {"filled_shells": {"Am 6d": {"electrons_per_atom": 1.2, "centre_eV": -4.28, "lower_mark_eV": -5.3, "upper_mark_eV": -2.5}, "Am 5f": {"electrons_per_atom": 5.9, "centre_eV": -1.43, "lower_mark_eV": -3.3, "upper_mark_eV": -0.3}, "O 2p": {"electrons_per_atom": 4.6, "centre_eV": -3.43, "lower_mark_eV": -4.9, "upper_mark_eV": -1.9}}, "states_at_the_fermi_level_per_eV_per_atom": 0.7, "mean_states_per_eV_per_atom_in_ranges_from_the_fermi_level": {"−1.5 to 0 eV": 1.08, "−0.3 to 0 eV": 0.8, "0 to 0.3 eV": 0.65, "0 to 1.5 eV": 0.4}, "shares_at_the_fermi_level_percent": {"Am 5f": 67, "O 2p": 28, "Am 6d": 2, "the rest": 3}, "states_at_the_fermi_level_per_eV_per_atom_of_its_element": {"Am 6d": 0.048, "Am 5f": 1.4, "O 2p": 0.29}}, "ground_state": {"method": "r²SCAN", "program": "our DFT code", "energy_above_hull_meV_per_atom": 0, "magnetic_order": "ferromagnetic"}, "notes_on_the_results": {"notes": ["Within 1.5 eV of the Fermi level the density of states, per eV and atom and averaged over about 0.1 eV, is highest (2.76) at −1.25 eV. It stays above half of that from −1.43 to −1.07 eV. Within 1.5 eV of the Fermi level it is lowest (0.28) at +0.90 eV.", "The remaining notes are on the crystal's structure and ground state.", "The ground state's moments on americium are the spins alone, without the orbital moments that spin–orbit coupling brings. The real moments on americium, and their order, may be quite different, or they may vanish.", "r²SCAN puts the filled 5f levels of americium too high and the empty ones too low, which can close a gap, and then makes its magnetic order unreliable. Such salts are usually insulators, so the real crystal may well have a gap.", "Spin–orbit coupling takes the ground state's density of states at the Fermi level from 0.70 to 0.87 per eV per atom. So large a change may come from a sharp peak, and is then unreliable."]}, "run_times": {"this_property": ["Our DFT code, r²SCAN single point with density of states (3 atoms, 11×11×11 k-mesh, 21×21×21 k-mesh for the density of states, spin-polarised): 17 s on 4 vCPUs (AMD EPYC)."]}}